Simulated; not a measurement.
{"formula": "C13H17NO4", "space_group": "P-1", "property": "relaxed structure and formation energy", "method": {"name": "r²SCAN+rVV10", "program": "dft", "known_error": "On molecular and organic crystals with hydrogen in our tests, none with a Hubbard U, it put 14 formation energies 0.1 eV per atom below their measured enthalpies, and made volumes 5% too small, on average. Its competing phases and elements may have used any of our builds. Put on one zero, their energies agreed within 0.13 meV per atom in nine of ten, but about one magnetic run in fifty ended in another state."}, "notes": ["The hull is built from a list of measured and predicted phases of these elements, in the same method. Most of those were relaxed by a learned potential and then loosely by DFT, which in a few left the potential's cell as it was.", "The formation energy leaves out zero-point energy, which matters with so much hydrogen, and in our tests those of compounds rich in N–H bonds lay 0.06 to 0.19 eV per atom below their measured enthalpies.", "The cohesive energy is relative to free atoms, and not to free molecules.", "An organic compound can lie far above the hull and still keep, since its bonds change only over high barriers.", "The groups are judged by their atoms' distances, and leave out bonds to metals.", "A label such as C1 counts that element's sites, in the structure's order.", "The formation energy is relative to graphite, H₂ molecules, O₂ molecules and N₂ molecules.", "Our list of phases has no other structure of this formula, so none was compared.", "In a crystal of molecules, the gap in r²SCAN+rVV10 was typically 35 to 45% narrower than by G₀W₀ in our tests."], "values": {"formation_energy_eV_per_atom": -0.307, "energy_above_hull_meV_per_atom": 157, "cohesive_energy_eV_per_atom": 4.77, "band_gap_eV": 4.51, "gap_is_direct": false, "least_direct_gap_eV": 4.58, "density_g_per_cm3": 1.37, "volume_Å3_per_atom": 8.71, "magnetic_order": "none", "covalent_groups_of_non_metals_per_formula_unit": {"C13H17NO4": 1}, "dimensions_of_bonding": 0, "is_polar": false, "nearest_neighbours_Å": {"H–N": 1.02, "C–H": 1.08, "C–O": 1.22, "C–C": 1.39}, "neighbours": {"C1": "2 H at 1.09 and 1.10 Å (107° apart) and 2 C at 1.50 and 1.54 Å (C–C–C 113°)", "C2, C4, C8, C10 and C11": "1 H at 1.08 to 1.09 Å and 2 C at 1.39 to 1.40 Å (C–C–C 120 to 121°)", "C3": "3 C (1 at 1.39, 1 at 1.40 and 1 at 1.50 Å)", "C5": "1 H at 1.09 Å, 1 N at 1.44 Å and 2 C at 1.53 and 1.54 Å", "C6": "2 O at 1.22 and 1.35 Å and 1 N at 1.35 Å", "C7": "3 H at 1.09 Å and 1 O at 1.44 Å", "C9": "2 O at 1.22 and 1.32 Å (124° apart) and 1 C at 1.53 Å", "C12": "3 H at 1.09 Å and 1 C at 1.50 Å", "C13": "2 H at 1.09 Å (108° apart), 1 O at 1.46 Å and 1 C at 1.50 Å (O–C–C 107°)", "H1": "1 N at 1.02 Å, facing 1 O at 1.93 Å (N–H···O 174°)", "H2, H3, H4, H5, H6, H7, H8, H9, H10, H11, H12, H13, H14, H15, H16 and H17": "1 C at 1.08 to 1.10 Å", "O1 and O4": "2 C at 1.32 to 1.46 Å (115 to 117° apart)", "O2 and O3": "1 C at 1.22 Å", "N": "1 H at 1.02 Å and 2 C at 1.35 and 1.44 Å (C–N–C 120°)"}, "lowest_mixture_of_other_formulas": [{"formula": "C", "share_of_atoms": 0.329}, {"formula": "H2O", "space_group": "R-3", "share_of_atoms": 0.257, "formation_energy_eV_per_atom": -1.067, "structure_is_from": "the Materials Project"}, {"formula": "CH4", "space_group": "I-43m", "share_of_atoms": 0.214, "formation_energy_eV_per_atom": -0.258, "structure_is_from": "the Materials Project"}, {"formula": "NH3·H2O", "space_group": "Pbca", "share_of_atoms": 0.2, "formation_energy_eV_per_atom": -0.675}], "energy_above_that_mixture_meV_per_atom": 157}, "structure": {"cell": {"a": 7.91, "b": 8.182, "c": 9.873, "alpha": 103.99, "beta": 96.71, "gamma": 96.07}, "sites": [["C", "2i", 0.0086, 0.0609, 0.2938], ["C", "2i", 0.0482, 0.7329, 0.4876], ["C", "2i", 0.0946, 0.8108, 0.6315], ["C", "2i", 0.1454, 0.6177, 0.4169], ["C", "2i", 0.1562, 0.1409, 0.2315], ["C", "2i", 0.1966, 0.3229, 0.0751], ["C", "2i", 0.2199, 0.4776, 0.9048], ["C", "2i", 0.2389, 0.7687, 0.7038], ["C", "2i", 0.2637, 0.0023, 0.1754], ["C", "2i", 0.2888, 0.5764, 0.4903], ["C", "2i", 0.335, 0.6511, 0.634], ["C", "2i", 0.4134, 0.1686, 0.6302], ["C", "2i", 0.4706, 0.8348, 0.2387], ["H", "2i", 0.0236, 0.8398, 0.9401], ["H", "2i", 0.0665, -0.0054, 0.3672], ["H", "2i", 0.0648, 0.236, 0.5691], ["H", "2i", 0.0742, 0.0352, 0.7916], ["H", "2i", 0.1101, 0.5595, 0.3047], ["H", "2i", 0.1575, 0.4667, 0.7984], ["H", "2i", 0.2382, 0.2389, 0.3153], ["H", "2i", 0.2161, 0.6045, 0.9709], ["H", "2i", 0.2777, 0.829, 0.8154], ["H", "2i", 0.353, 0.4545, 0.9045], ["H", "2i", 0.3656, 0.4882, 0.4343], ["H", "2i", 0.318, 0.055, 0.5942], ["H", "2i", 0.3481, 0.2811, 0.653], ["H", "2i", 0.3801, 0.7179, 0.1981], ["H", "2i", 0.4466, 0.621, 0.6931], ["H", "2i", 0.4592, 0.1442, 0.846], ["H", "2i", 0.4875, 0.1771, 0.5453], ["O", "2i", 0.1217, 0.3517, 0.9548], ["O", "2i", 0.2464, 0.9218, 0.0525], ["O", "2i", 0.3409, 0.3875, 0.1343], ["O", "2i", 0.3721, 0.9758, 0.2776], ["N", "2i", 0.09, 0.2152, 0.1219]], "relaxed_in": "r²SCAN+rVV10", "before_relaxation": {"source": "a measured one from the Crystallography Open Database", "space_group": "P-1", "cell": {"a": 8, "b": 8.753, "c": 9.752, "alpha": 102.72, "beta": 94.94, "gamma": 94.98}, "sites": [["C", "2i", 0.0075, 0.0692, 0.2918], ["C", "2i", 0.043, 0.7349, 0.491], ["C", "2i", 0.0909, 0.8076, 0.6305], ["C", "2i", 0.1336, 0.6227, 0.4183], ["C", "2i", 0.1574, 0.1357, 0.2278], ["C", "2i", 0.2056, 0.316, 0.0766], ["C", "2i", 0.2264, 0.4806, 0.9174], ["C", "2i", 0.2344, 0.764, 0.6959], ["C", "2i", 0.2581, 0.0015, 0.1695], ["C", "2i", 0.2739, 0.5819, 0.4853], ["C", "2i", 0.3234, 0.6521, 0.6231], ["C", "2i", 0.4199, 0.1594, 0.6433], ["C", "2i", 0.4654, 0.8442, 0.2297], ["H", "2i", 0.002, 0.8073, 0.9194], ["H", "2i", 0.0485, 0.0076, 0.3565], ["H", "2i", 0.0526, 0.238, 0.5553], ["H", "2i", 0.0677, 0.0014, 0.7834], ["H", "2i", 0.0992, 0.575, 0.3239], ["H", "2i", 0.1645, 0.5009, 0.8357], ["H", "2i", 0.2293, 0.2127, 0.3025], ["H", "2i", 0.2425, 0.5745, 0.9918], ["H", "2i", 0.2704, 0.8113, 0.7901], ["H", "2i", 0.3343, 0.4492, 0.8937], ["H", "2i", 0.3355, 0.5061, 0.4368], ["H", "2i", 0.3461, 0.0628, 0.6153], ["H", "2i", 0.354, 0.2465, 0.6649], ["H", "2i", 0.3903, 0.747, 0.2002], ["H", "2i", 0.419, 0.6238, 0.6685], ["H", "2i", 0.4699, 0.1439, 0.8477], ["H", "2i", 0.4854, 0.1712, 0.5675], ["O", "2i", 0.1345, 0.358, 0.9634], ["O", "2i", 0.2362, 0.9243, 0.0518], ["O", "2i", 0.3442, 0.3655, 0.1328], ["O", "2i", 0.3688, 0.9778, 0.2684], ["N", "2i", 0.1008, 0.2132, 0.1188]]}}, "measured": ["Measured at an unlisted temperature: a = 8.000 Å, b = 8.753 Å, c = 9.752 Å, α = 102.72°, β = 94.94° and γ = 94.98° (Acta Crystallographica E, 2005; COD 2205171). The relaxed volume is 7.6% smaller. In the measured cell, the relaxed fractional coordinates put every atom but H within 0.20 Å of its measured place, and every H within 0.43 Å. A measured place of H is often rough, above all where it was found with X-rays, which hardly see H and put it too near the atom that it is bonded to."], "notes_on_the_results": {"notes": ["DFT reaches this structure both by itself and after a learned potential has taken the relaxation's first steps. No distortion of lower symmetry was looked for, except any that an order of spins or orbitals brings, so the crystal may be unstable against one.", "Its volume ends 8% smaller and its cell's b ends 7% shorter than in the measured structure from which it began. The calculation leaves out thermal and zero-point expansion.", "The strongest bonds, judged by their lengths, form separate C₁₃H₁₇O₄N groups, and the shortest contact between those is H–O at 1.93 Å. Between atoms other than H it is O–N at 2.94 Å.", "No moments survive from a start with parallel spins.", "The band gap is indirect, from Γ to the zone-boundary point k = (0.5, −0.5, 0). The least direct gap lies at the zone-boundary point k = (0.5, −0.5, 0). Here k is in the reciprocal axes of the conventional cell."]}, "run_times": {"relaxation_and_ground_state": ["The learned potential PET-MAD, first guess at the structure, which DFT may not use (70 atoms): 89 s on 4 vCPUs (AMD EPYC).", "r²SCAN+rVV10 single point, 2 runs (70 atoms, 18 k-points, spin-polarised): 10 to 11 s each on 16 vCPUs (AMD EPYC).", "r²SCAN+rVV10 relaxation, 5 runs (70 atoms): from 16 s (18 k-points, 2 steps) to 64 s (18 k-points, 16 steps) on 16 vCPUs (Intel Xeon), summing to 2.7 min.", "r²SCAN+rVV10 single point with band energies, 2 runs (70 atoms, 18 k-points): 15 s (bands at 22 k-points) and 27 s (bands at 79 k-points) on 16 vCPUs (Intel Xeon).", "Together these used 65 vCPU-minutes."]}}